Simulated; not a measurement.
{"series": "A film of a wurtzite-type crystal (0001), 8 cation planes thick, at the polar bulk's lattice, between Cr(110) electrodes", "what_changes": "the film", "about": "These values are gathered from the members' own records, and the series may have further members that aren't given here. A pair of members is compared in the methods that have both. The methods disagree on it if two put it in opposite orders, each by more than any stated margin, and it's otherwise too close to tell if one is within that margin. Signs are counted likewise. A percentage is null where the mean size is within the margin. Agreement between methods doesn't show that they're right.", "quantities": [{"quantity": "the electron barrier at the top electrode, with the polarisation pointing towards it, with HSE06's band edges, in eV", "methods_and_checks": ["Each is a shorted, periodic stack at 0 K, relaxed in r²SCAN+rVV10 in VASP from one domain, with interfaces that the learned potential PET-MAD proposed. The other methods are single points on that structure. The electrodes are strained onto the film, by amounts and in cells that can differ between members. An alloy is one ordered arrangement. A stack with an electrode of pure Fe, Co or Ni has collinear spin, and any other has no spin, even if it's magnetic. A barrier is the distance from the Fermi level to the film's band edge, extrapolated to its outermost cations along the straight line of the electrostatic potential at its middle's atoms, whose slope is the field. In a polar (001) fluorite that line is fitted with a tail from each face, which falls to 31% a plane, so its field is the one that the middle would have without the faces' distortions. The values with HSE06's edges are r²SCAN+rVV10's, moved by HSE06's shift of the edge in the film's bulk, so for one bulk their changes are r²SCAN+rVV10's own. These ideal interfaces miss our marks against measured ones, which are rough, oxidised and full of defects. Our 52 barriers with HSE06's edges are a mean of 0.6 eV (28%) off, counting three that we couldn't calculate as wholly wrong, and their changes between electrodes 0.47 eV (94%), with 71% of signs right. In GaN the Fermi level always came out too near the valence band, by up to 1.2 eV. In our own tests, HSE06 in the whole stack differed from its edges alone by a mean of 0.15 eV, and by up to 0.7 (25%). An electrode twice as thick moved two stacks' barriers by up to 0.07 eV (3%), and Quantum ESPRESSO matched VASP's PBEsol barriers to a mean of 0.01 eV (under 1%). Faces of nearly the same energy can have very different barriers, and the search can miss a lower one. Between HfO₂, Hf₀.₅Zr₀.₅O₂ and ZrO₂ on one electrode, beyond the usual shift between those films, 30% of the barriers differed by over 0.25 eV (14% of their mean), and the worst by 2.5 eV, which can reverse the change on switching. So such a difference may come from the face that was found, and not from the film or electrode."], "members": [{"member": "AlN", "note": "Its cell has 50 Å², with an electrode strained by up to 4%. It has doubts on spin.", "HSE06's edges on r²SCAN+rVV10's line-up": 3.07}, {"member": "GaN", "note": "Its cell has 44 Å², with an electrode strained by up to 2%. The film is reconstructed at the face that the polarisation points towards, which can move a barrier by several tenths of an eV. It has doubts on spin and carriers that may spill into the film in r²SCAN+rVV10. ", "HSE06's edges on r²SCAN+rVV10's line-up": 1.81}]}, {"quantity": "the electron barrier at the top electrode, with the polarisation pointing towards it, in eV", "methods_and_checks": ["Each is a shorted, periodic stack at 0 K, relaxed in r²SCAN+rVV10 in VASP from one domain, with interfaces that the learned potential PET-MAD proposed. The other methods are single points on that structure. The electrodes are strained onto the film, by amounts and in cells that can differ between members. An alloy is one ordered arrangement. A stack with an electrode of pure Fe, Co or Ni has collinear spin, and any other has no spin, even if it's magnetic. A barrier is the distance from the Fermi level to the film's band edge, extrapolated to its outermost cations along the straight line of the electrostatic potential at its middle's atoms, whose slope is the field. In a polar (001) fluorite that line is fitted with a tail from each face, which falls to 31% a plane, so its field is the one that the middle would have without the faces' distortions. These ideal interfaces miss our marks against measured ones, which are rough, oxidised and full of defects. Our 52 barriers with HSE06's edges are a mean of 0.6 eV (28%) off, counting three that we couldn't calculate as wholly wrong, and their changes between electrodes 0.47 eV (94%), with 71% of signs right. In GaN the Fermi level always came out too near the valence band, by up to 1.2 eV. In our own tests, HSE06 in the whole stack differed from its edges alone by a mean of 0.15 eV, and by up to 0.7 (25%). An electrode twice as thick moved two stacks' barriers by up to 0.07 eV (3%), and Quantum ESPRESSO matched VASP's PBEsol barriers to a mean of 0.01 eV (under 1%). Faces of nearly the same energy can have very different barriers, and the search can miss a lower one. Between HfO₂, Hf₀.₅Zr₀.₅O₂ and ZrO₂ on one electrode, beyond the usual shift between those films, 30% of the barriers differed by over 0.25 eV (14% of their mean), and the worst by 2.5 eV, which can reverse the change on switching. So such a difference may come from the face that was found, and not from the film or electrode."], "members": [{"member": "AlN", "note": "Its cell has 50 Å², with an electrode strained by up to 4%. It has doubts on spin.", "r²SCAN+rVV10": 2.97, "PBEsol": 2.47, "LDA": 2.55, "RPBE": 2.56}, {"member": "GaN", "note": "Its cell has 44 Å², with an electrode strained by up to 2%. The film is reconstructed at the face that the polarisation points towards, which can move a barrier by several tenths of an eV. It has doubts on spin and carriers that may spill into the film in r²SCAN+rVV10. ", "r²SCAN+rVV10": 1.44, "PBEsol": 1.14, "LDA": 1.19, "RPBE": 1.22}], "agreement": {"margin": 0.05, "all methods": {"on_each_member's_sign": {"agree": 2, "disagree": 0}, "on_each_pair's_order": {"agree": 1, "disagree": 0}}, "PBEsol against r²SCAN+rVV10": {"on_each_member's_sign": {"agree": 2, "disagree": 0}, "on_each_pair's_order": {"agree": 1, "disagree": 0}, "mean_difference": -0.4, "mean_absolute_difference_as_percent_of_the_mean_size": 18.1, "mean_absolute_difference_in_changes_between_members_as_percent_of_their_mean_size": 13.1}, "LDA against r²SCAN+rVV10": {"on_each_member's_sign": {"agree": 2, "disagree": 0}, "on_each_pair's_order": {"agree": 1, "disagree": 0}, "mean_difference": -0.335, "mean_absolute_difference_as_percent_of_the_mean_size": 15.2, "mean_absolute_difference_in_changes_between_members_as_percent_of_their_mean_size": 11.1}, "RPBE against r²SCAN+rVV10": {"on_each_member's_sign": {"agree": 2, "disagree": 0}, "on_each_pair's_order": {"agree": 1, "disagree": 0}, "mean_difference": -0.315, "mean_absolute_difference_as_percent_of_the_mean_size": 14.3, "mean_absolute_difference_in_changes_between_members_as_percent_of_their_mean_size": 12.4}}}, {"quantity": "the electron barrier at the top electrode, with the polarisation pointing away from it, with HSE06's band edges, in eV", "methods_and_checks": ["Each is a shorted, periodic stack at 0 K, relaxed in r²SCAN+rVV10 in VASP from one domain, with interfaces that the learned potential PET-MAD proposed. The other methods are single points on that structure. The electrodes are strained onto the film, by amounts and in cells that can differ between members. An alloy is one ordered arrangement. A stack with an electrode of pure Fe, Co or Ni has collinear spin, and any other has no spin, even if it's magnetic. A barrier is the distance from the Fermi level to the film's band edge, extrapolated to its outermost cations along the straight line of the electrostatic potential at its middle's atoms, whose slope is the field. In a polar (001) fluorite that line is fitted with a tail from each face, which falls to 31% a plane, so its field is the one that the middle would have without the faces' distortions. The values with HSE06's edges are r²SCAN+rVV10's, moved by HSE06's shift of the edge in the film's bulk, so for one bulk their changes are r²SCAN+rVV10's own. These ideal interfaces miss our marks against measured ones, which are rough, oxidised and full of defects. Our 52 barriers with HSE06's edges are a mean of 0.6 eV (28%) off, counting three that we couldn't calculate as wholly wrong, and their changes between electrodes 0.47 eV (94%), with 71% of signs right. In GaN the Fermi level always came out too near the valence band, by up to 1.2 eV. In our own tests, HSE06 in the whole stack differed from its edges alone by a mean of 0.15 eV, and by up to 0.7 (25%). An electrode twice as thick moved two stacks' barriers by up to 0.07 eV (3%), and Quantum ESPRESSO matched VASP's PBEsol barriers to a mean of 0.01 eV (under 1%). Faces of nearly the same energy can have very different barriers, and the search can miss a lower one. Between HfO₂, Hf₀.₅Zr₀.₅O₂ and ZrO₂ on one electrode, beyond the usual shift between those films, 30% of the barriers differed by over 0.25 eV (14% of their mean), and the worst by 2.5 eV, which can reverse the change on switching. So such a difference may come from the face that was found, and not from the film or electrode."], "members": [{"member": "AlN", "note": "Its cell has 50 Å², with an electrode strained by up to 4%. It has doubts on spin.", "HSE06's edges on r²SCAN+rVV10's line-up": 2.24}, {"member": "GaN", "note": "Its cell has 44 Å², with an electrode strained by up to 2%. The film is reconstructed at the face that the polarisation points towards, which can move a barrier by several tenths of an eV. It has doubts on spin and carriers that may spill into the film in r²SCAN+rVV10. ", "HSE06's edges on r²SCAN+rVV10's line-up": 0.28}]}, {"quantity": "the electron barrier at the top electrode, with the polarisation pointing away from it, in eV", "methods_and_checks": ["Each is a shorted, periodic stack at 0 K, relaxed in r²SCAN+rVV10 in VASP from one domain, with interfaces that the learned potential PET-MAD proposed. The other methods are single points on that structure. The electrodes are strained onto the film, by amounts and in cells that can differ between members. An alloy is one ordered arrangement. A stack with an electrode of pure Fe, Co or Ni has collinear spin, and any other has no spin, even if it's magnetic. A barrier is the distance from the Fermi level to the film's band edge, extrapolated to its outermost cations along the straight line of the electrostatic potential at its middle's atoms, whose slope is the field. In a polar (001) fluorite that line is fitted with a tail from each face, which falls to 31% a plane, so its field is the one that the middle would have without the faces' distortions. These ideal interfaces miss our marks against measured ones, which are rough, oxidised and full of defects. Our 52 barriers with HSE06's edges are a mean of 0.6 eV (28%) off, counting three that we couldn't calculate as wholly wrong, and their changes between electrodes 0.47 eV (94%), with 71% of signs right. In GaN the Fermi level always came out too near the valence band, by up to 1.2 eV. In our own tests, HSE06 in the whole stack differed from its edges alone by a mean of 0.15 eV, and by up to 0.7 (25%). An electrode twice as thick moved two stacks' barriers by up to 0.07 eV (3%), and Quantum ESPRESSO matched VASP's PBEsol barriers to a mean of 0.01 eV (under 1%). Faces of nearly the same energy can have very different barriers, and the search can miss a lower one. Between HfO₂, Hf₀.₅Zr₀.₅O₂ and ZrO₂ on one electrode, beyond the usual shift between those films, 30% of the barriers differed by over 0.25 eV (14% of their mean), and the worst by 2.5 eV, which can reverse the change on switching. So such a difference may come from the face that was found, and not from the film or electrode."], "members": [{"member": "AlN", "note": "Its cell has 50 Å², with an electrode strained by up to 4%. It has doubts on spin.", "r²SCAN+rVV10": 2.15, "PBEsol": 1.72, "LDA": 1.84, "RPBE": 1.79}, {"member": "GaN", "note": "Its cell has 44 Å², with an electrode strained by up to 2%. The film is reconstructed at the face that the polarisation points towards, which can move a barrier by several tenths of an eV. It has doubts on spin and carriers that may spill into the film in r²SCAN+rVV10. ", "r²SCAN+rVV10": -0.09, "PBEsol": -0.27, "LDA": -0.21, "RPBE": -0.23}], "agreement": {"margin": 0.05, "all methods": {"on_each_member's_sign": {"agree": 2, "disagree": 0}, "on_each_pair's_order": {"agree": 1, "disagree": 0}}, "PBEsol against r²SCAN+rVV10": {"on_each_member's_sign": {"agree": 2, "disagree": 0}, "on_each_pair's_order": {"agree": 1, "disagree": 0}, "mean_difference": -0.305, "mean_absolute_difference_as_percent_of_the_mean_size": 27.2, "mean_absolute_difference_in_changes_between_members_as_percent_of_their_mean_size": 11.2}, "LDA against r²SCAN+rVV10": {"on_each_member's_sign": {"agree": 2, "disagree": 0}, "on_each_pair's_order": {"agree": 1, "disagree": 0}, "mean_difference": -0.215, "mean_absolute_difference_as_percent_of_the_mean_size": 19.2, "mean_absolute_difference_in_changes_between_members_as_percent_of_their_mean_size": 8.5}, "RPBE against r²SCAN+rVV10": {"on_each_member's_sign": {"agree": 2, "disagree": 0}, "on_each_pair's_order": {"agree": 1, "disagree": 0}, "mean_difference": -0.25, "mean_absolute_difference_as_percent_of_the_mean_size": 22.3, "mean_absolute_difference_in_changes_between_members_as_percent_of_their_mean_size": 9.8}}}, {"quantity": "the upward polarisation in the film's middle, as a share of the bulk's at the same strain, after relaxing from the upward state", "methods_and_checks": ["Each is a shorted, periodic stack at 0 K, relaxed in r²SCAN+rVV10 in VASP from one domain, with interfaces that the learned potential PET-MAD proposed. The other methods are single points on that structure. The electrodes are strained onto the film, by amounts and in cells that can differ between members. An alloy is one ordered arrangement. A stack with an electrode of pure Fe, Co or Ni has collinear spin, and any other has no spin, even if it's magnetic. The barriers' changes on switching also miss our mark. Eight are a mean of 0.7 eV (130%) from measured ones, which is worse than guessing no change. SrRuO₃'s screening length on BaTiO₃ is 2.1 and 3.4 times two measured ones. An electrode twice as thick moved two stacks' changes by 0.05 eV (14 and 10%). Faces of nearly the same energy can have very different barriers, and the search can miss a lower one. Between HfO₂, Hf₀.₅Zr₀.₅O₂ and ZrO₂ on one electrode, beyond the usual shift between those films, 30% of the barriers differed by over 0.25 eV (14% of their mean), and the worst by 2.5 eV, which can reverse the change on switching. So such a difference may come from the face that was found, and not from the film or electrode."], "members": [{"member": "AlN", "note": "Its cell has 50 Å², with an electrode strained by up to 4%. It has doubts on spin.", "r²SCAN+rVV10": 1.02}, {"member": "GaN", "note": "Its cell has 44 Å², with an electrode strained by up to 2%. The film is reconstructed at the face that the polarisation points towards, which can move a barrier by several tenths of an eV. It has doubts on spin and carriers that may spill into the film in r²SCAN+rVV10. ", "r²SCAN+rVV10": 1.02}]}, {"quantity": "the top electrode's electron barrier with the polarisation pointing away from it, less that with it pointing towards it, in eV", "methods_and_checks": ["Each is a shorted, periodic stack at 0 K, relaxed in r²SCAN+rVV10 in VASP from one domain, with interfaces that the learned potential PET-MAD proposed. The other methods are single points on that structure. The electrodes are strained onto the film, by amounts and in cells that can differ between members. An alloy is one ordered arrangement. A stack with an electrode of pure Fe, Co or Ni has collinear spin, and any other has no spin, even if it's magnetic. A barrier is the distance from the Fermi level to the film's band edge, extrapolated to its outermost cations along the straight line of the electrostatic potential at its middle's atoms, whose slope is the field. In a polar (001) fluorite that line is fitted with a tail from each face, which falls to 31% a plane, so its field is the one that the middle would have without the faces' distortions. A cubic electrode on a perovskite starts from one registry in both polarities, and otherwise each polarity has its own lowest interfaces. A change in their bonding can outweigh the imperfect screening, and reverse the sign. The barriers' changes on switching also miss our mark. Eight are a mean of 0.7 eV (130%) from measured ones, which is worse than guessing no change. SrRuO₃'s screening length on BaTiO₃ is 2.1 and 3.4 times two measured ones. An electrode twice as thick moved two stacks' changes by 0.05 eV (14 and 10%). Faces of nearly the same energy can have very different barriers, and the search can miss a lower one. Between HfO₂, Hf₀.₅Zr₀.₅O₂ and ZrO₂ on one electrode, beyond the usual shift between those films, 30% of the barriers differed by over 0.25 eV (14% of their mean), and the worst by 2.5 eV, which can reverse the change on switching. So such a difference may come from the face that was found, and not from the film or electrode."], "members": [{"member": "AlN", "note": "Its cell has 50 Å², with an electrode strained by up to 4%. It has doubts on spin.", "r²SCAN+rVV10": -0.83, "PBEsol": -0.75, "LDA": -0.71, "RPBE": -0.77}, {"member": "GaN", "note": "Its cell has 44 Å², with an electrode strained by up to 2%. The film is reconstructed at the face that the polarisation points towards, which can move a barrier by several tenths of an eV. It has doubts on spin and carriers that may spill into the film in r²SCAN+rVV10. ", "r²SCAN+rVV10": -1.53, "PBEsol": -1.42, "LDA": -1.4, "RPBE": -1.44}], "agreement": {"margin": 0.05, "all methods": {"on_each_member's_sign": {"agree": 2, "disagree": 0}, "on_each_pair's_order": {"agree": 1, "disagree": 0}}, "PBEsol against r²SCAN+rVV10": {"on_each_member's_sign": {"agree": 2, "disagree": 0}, "on_each_pair's_order": {"agree": 1, "disagree": 0}, "mean_difference": 0.095, "mean_absolute_difference_as_percent_of_the_mean_size": 8.1, "mean_absolute_difference_in_changes_between_members_as_percent_of_their_mean_size": 4.3}, "LDA against r²SCAN+rVV10": {"on_each_member's_sign": {"agree": 2, "disagree": 0}, "on_each_pair's_order": {"agree": 1, "disagree": 0}, "mean_difference": 0.125, "mean_absolute_difference_as_percent_of_the_mean_size": 10.6, "mean_absolute_difference_in_changes_between_members_as_percent_of_their_mean_size": 1.4}, "RPBE against r²SCAN+rVV10": {"on_each_member's_sign": {"agree": 2, "disagree": 0}, "on_each_pair's_order": {"agree": 1, "disagree": 0}, "mean_difference": 0.075, "mean_absolute_difference_as_percent_of_the_mean_size": 6.4, "mean_absolute_difference_in_changes_between_members_as_percent_of_their_mean_size": 4.3}}}, {"quantity": "the top electrode's effective screening length, in Å", "methods_and_checks": ["Each is a shorted, periodic stack at 0 K, relaxed in r²SCAN+rVV10 in VASP from one domain, with interfaces that the learned potential PET-MAD proposed. The other methods are single points on that structure. The electrodes are strained onto the film, by amounts and in cells that can differ between members. An alloy is one ordered arrangement. A stack with an electrode of pure Fe, Co or Ni has collinear spin, and any other has no spin, even if it's magnetic. A barrier is the distance from the Fermi level to the film's band edge, extrapolated to its outermost cations along the straight line of the electrostatic potential at its middle's atoms, whose slope is the field. In a polar (001) fluorite that line is fitted with a tail from each face, which falls to 31% a plane, so its field is the one that the middle would have without the faces' distortions. The effective screening length is ε₀ times the barrier's change on switching, over the displacement field's. A cubic electrode on a perovskite starts from one registry in both polarities, and otherwise each polarity has its own lowest interfaces. A change in their bonding can outweigh the imperfect screening, and reverse the sign. The barriers' changes on switching also miss our mark. Eight are a mean of 0.7 eV (130%) from measured ones, which is worse than guessing no change. SrRuO₃'s screening length on BaTiO₃ is 2.1 and 3.4 times two measured ones. An electrode twice as thick moved two stacks' changes by 0.05 eV (14 and 10%). Faces of nearly the same energy can have very different barriers, and the search can miss a lower one. Between HfO₂, Hf₀.₅Zr₀.₅O₂ and ZrO₂ on one electrode, beyond the usual shift between those films, 30% of the barriers differed by over 0.25 eV (14% of their mean), and the worst by 2.5 eV, which can reverse the change on switching. So such a difference may come from the face that was found, and not from the film or electrode."], "members": [{"member": "AlN", "note": "Its cell has 50 Å², with an electrode strained by up to 4%. It has doubts on spin.", "r²SCAN+rVV10": -0.026}, {"member": "GaN", "note": "Its cell has 44 Å², with an electrode strained by up to 2%. The film is reconstructed at the face that the polarisation points towards, which can move a barrier by several tenths of an eV. It has doubts on spin and carriers that may spill into the film in r²SCAN+rVV10. ", "r²SCAN+rVV10": -0.048}]}, {"quantity": "the field along the polarisation, in MV/cm", "methods_and_checks": ["Each is a shorted, periodic stack at 0 K, relaxed in r²SCAN+rVV10 in VASP from one domain, with interfaces that the learned potential PET-MAD proposed. The other methods are single points on that structure. The electrodes are strained onto the film, by amounts and in cells that can differ between members. An alloy is one ordered arrangement. A stack with an electrode of pure Fe, Co or Ni has collinear spin, and any other has no spin, even if it's magnetic. A barrier is the distance from the Fermi level to the film's band edge, extrapolated to its outermost cations along the straight line of the electrostatic potential at its middle's atoms, whose slope is the field. In a polar (001) fluorite that line is fitted with a tail from each face, which falls to 31% a plane, so its field is the one that the middle would have without the faces' distortions. A cubic electrode on a perovskite starts from one registry in both polarities, and otherwise each polarity has its own lowest interfaces. A change in their bonding can outweigh the imperfect screening, and reverse the sign. The barriers' changes on switching also miss our mark. Eight are a mean of 0.7 eV (130%) from measured ones, which is worse than guessing no change. SrRuO₃'s screening length on BaTiO₃ is 2.1 and 3.4 times two measured ones. An electrode twice as thick moved two stacks' changes by 0.05 eV (14 and 10%). Faces of nearly the same energy can have very different barriers, and the search can miss a lower one. Between HfO₂, Hf₀.₅Zr₀.₅O₂ and ZrO₂ on one electrode, beyond the usual shift between those films, 30% of the barriers differed by over 0.25 eV (14% of their mean), and the worst by 2.5 eV, which can reverse the change on switching. So such a difference may come from the face that was found, and not from the film or electrode."], "members": [{"member": "AlN", "note": "Its cell has 50 Å², with an electrode strained by up to 4%. It has doubts on spin.", "r²SCAN+rVV10": 4.74, "PBEsol": 4.28, "LDA": 4.05, "RPBE": 4.43}, {"member": "GaN", "note": "Its cell has 44 Å², with an electrode strained by up to 2%. The film is reconstructed at the face that the polarisation points towards, which can move a barrier by several tenths of an eV. It has doubts on spin and carriers that may spill into the film in r²SCAN+rVV10. ", "r²SCAN+rVV10": 8.39, "PBEsol": 7.78, "LDA": 7.68, "RPBE": 7.93}], "agreement": {"margin": 0.3, "all methods": {"on_each_member's_sign": {"agree": 2, "disagree": 0}, "on_each_pair's_order": {"agree": 1, "disagree": 0}}, "PBEsol against r²SCAN+rVV10": {"on_each_member's_sign": {"agree": 2, "disagree": 0}, "on_each_pair's_order": {"agree": 1, "disagree": 0}, "mean_difference": -0.535, "mean_absolute_difference_as_percent_of_the_mean_size": 8.1, "mean_absolute_difference_in_changes_between_members_as_percent_of_their_mean_size": 4.1}, "LDA against r²SCAN+rVV10": {"on_each_member's_sign": {"agree": 2, "disagree": 0}, "on_each_pair's_order": {"agree": 1, "disagree": 0}, "mean_difference": -0.7, "mean_absolute_difference_as_percent_of_the_mean_size": 10.7, "mean_absolute_difference_in_changes_between_members_as_percent_of_their_mean_size": 0.5}, "RPBE against r²SCAN+rVV10": {"on_each_member's_sign": {"agree": 2, "disagree": 0}, "on_each_pair's_order": {"agree": 1, "disagree": 0}, "mean_difference": -0.385, "mean_absolute_difference_as_percent_of_the_mean_size": 5.9, "mean_absolute_difference_in_changes_between_members_as_percent_of_their_mean_size": 4.1}}}]}